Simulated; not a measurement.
{"material": "amorphous MgO on InAlAs₂", "family": "amorphous insulators on silicon, germanium and other cubic channels", "design": {"channel": "InAlAs2", "host": "Mg", "guest": null, "share": 0.4, "nitrogen": 0}, "what": "one periodic stack of amorphous MgO and InAlAs₂(001), with two interfaces", "formula": "Al24In24Mg91As40O103", "method": "A stack is periodic, with two abrupt interfaces on InAlAs₂(001), and has no native oxide, interlayer, hydrogen or fixed charge. Both of the channel's faces end in Al and In. The insulator has just enough extra anions to take the electrons of the faces' cut bonds. The channel is an unstrained, ordered cell of eight atoms, and not a random alloy. The insulator was melted and quenched between the faces by the learned potential PET-MAD, with every mass set to 25 u, under restraints that keep the channel whole, its back bonds free of anions, the anions apart and the film unpolarised. Then r²SCAN relaxed it for up to about eight steps at one k-point, with the channel's inner planes held, and lined up the two sides by the potentials at their atoms. The insulator's edges are medians over 6 cells of the glass alone, which PET-MAD quenched and r²SCAN relaxed. They are from PBE0 with 1/ε∞ of exact exchange, in one snapshot of PET-MAD's zero-point and 300 K vibrations. The channel's edges are HSE06's at r²SCAN's lattice, with the valence edge raised as spin–orbit coupling raises r²SCAN's. The code is our DFT code, but for the channel's lattice and spin–orbit shift and the glass's ε∞, which are VASP's.", "check_against_measurements": {"summary": "This method failed its check, against internal photoemission from one group on 12 channels and photoemission from seven groups on silicon. Between channels, a change in the insulator's conduction edge over the channel's valence edge was 0.68 eV off (root mean square), where 0.5 was allowed and predicting no change gives 0.70. A change of insulator was 0.69 eV off for electrons, against 0.64, and 0.87 for holes, against 0.92. Without silica, both were about twice as far off as predicting no change. Against internal photoemission, the conduction edges of insulators other than silica lay 0.5 eV too low on silicon, on average, and 0.5 eV too high on germanium. Barriers for holes were 0.7 eV too high on average, and Al₂O₃'s and HfO₂'s on silicon 0.9 to 2.3 eV too high. Nine of the alloy channels weren't compared, SiGe among them. The channel's gap, which the barrier for electrons subtracts, is unchecked, as are the density, the permittivity and the bonds.", "properties": {}}, "caveats": ["The potential feels no long-range field, and it sets where the ions near the interface end up, and so the interface's dipole. Melting eight pairs again in r²SCAN moved their mean barriers by up to 0.7 eV, and the standard errors leave that out.", "A stack has a gap if r²SCAN gives it over 0.3 eV at its one k-point. The others are averaged in, and the mean is unsound if they are the majority.", "By our own rule, a cell is partly crystallised if its cations' strongest Bragg peak is over half a perfect crystal's. Glassy ones have 0.15 to 0.4 of it, and some lie between.", "The hybrid's gaps of these glasses can miss those of real films by about 2 eV either way. Silica's is 9.9 eV against a measured 8.9 (Afanas'ev and Stesmans, 2000)."], "this_stack": {"electron_barrier_ev": 1.403, "hole_barrier_ev": 2.896, "r2scan_gap_at_one_k_point_ev": 1.884}, "mean_of_all_stacks": {"electron_barrier_ev": 1.332, "hole_barrier_ev": 2.968, "percent_with_a_gap": 100.0}, "partly_crystallised": false, "strongest_bragg_peak_of_the_cations": 0.176, "mean_atom_of_the_channel_faces": {"bonds_to_insulator_anions": 2.0, "bonds_to_insulator_cations": 0.375, "bonds_along_the_face": 0.0, "share_with_under_four_bonds": 0.0}, "largest_force_left_ev_angstrom": 0.126, "quench_ps": 13.8, "structure_from_learned_potential": {"lattice_angstrom": [[11.771, 0.0, 0.0], [0.0, 11.771, 0.0], [0.0, 0.0, 34.075]], "sites_fractional": [["Al", 0.0384, 0.9977, 0.4335], ["In", 0.242, 0.2185, 0.4287], ["Al", 0.0071, 0.4711, 0.4306], ["In", 0.2999, 0.7784, 0.4259], ["Al", 0.489, 0.0014, 0.4355], ["In", 0.7917, 0.2718, 0.4344], ["Al", 0.4914, 0.5306, 0.4402], ["In", 0.747, 0.717, 0.4339], ["As", 0.1237, 0.3615, 0.386], ["As", 0.3964, 0.1245, 0.3861], ["As", 0.1244, 0.8644, 0.3874], ["As", 0.4003, 0.6272, 0.3849], ["As", 0.614, 0.3768, 0.3985], ["As", 0.9036, 0.1238, 0.3913], ["As", 0.6204, 0.8712, 0.3947], ["As", 0.892, 0.6118, 0.3894], ["Al", 0.9997, 0.2481, 0.344], ["In", 0.2517, 0.0013, 0.3449], ["Al", 0.9991, 0.7472, 0.3458], ["In", 0.252, 0.501, 0.3455], ["Al", 0.5081, 0.2571, 0.347], ["In", 0.7542, 0.0017, 0.349], ["Al", 0.5112, 0.7583, 0.3447], ["In", 0.7438, 0.4949, 0.3474], ["As", 0.1142, 0.125, 0.3023], ["As", 0.3858, 0.375, 0.3023], ["As", 0.1142, 0.625, 0.3023], ["As", 0.3858, 0.875, 0.3023], ["As", 0.6142, 0.125, 0.3023], ["As", 0.8858, 0.375, 0.3023], ["As", 0.6142, 0.625, 0.3023], ["As", 0.8858, 0.875, 0.3023], ["Al", 0.0, 0.0, 0.2591], ["In", 0.25, 0.25, 0.2591], ["Al", 0.0, 0.5, 0.2591], ["In", 0.25, 0.75, 0.2591], ["Al", 0.5, 0.0, 0.2591], ["In", 0.75, 0.25, 0.2591], ["Al", 0.5, 0.5, 0.2591], ["In", 0.75, 0.75, 0.2591], ["As", 0.1142, 0.375, 0.2159], ["As", 0.3858, 0.125, 0.2159], ["As", 0.1142, 0.875, 0.2159], ["As", 0.3858, 0.625, 0.2159], ["As", 0.6142, 0.375, 0.2159], ["As", 0.8858, 0.125, 0.2159], ["As", 0.6142, 0.875, 0.2159], ["As", 0.8858, 0.625, 0.2159], ["Al", 0.0, 0.25, 0.1727], ["In", 0.25, 0.0, 0.1727], ["Al", 0.0, 0.75, 0.1727], ["In", 0.25, 0.5, 0.1727], ["Al", 0.5, 0.25, 0.1727], ["In", 0.75, 0.0, 0.1727], ["Al", 0.5, 0.75, 0.1727], ["In", 0.75, 0.5, 0.1727], ["As", 0.1142, 0.125, 0.1295], ["As", 0.3858, 0.375, 0.1295], ["As", 0.1142, 0.625, 0.1295], ["As", 0.3858, 0.875, 0.1295], ["As", 0.6142, 0.125, 0.1295], ["As", 0.8858, 0.375, 0.1295], ["As", 0.6142, 0.625, 0.1295], ["As", 0.8858, 0.875, 0.1295], ["Al", 0.9967, 0.0043, 0.087], ["In", 0.2444, 0.2553, 0.0856], ["Al", 0.9951, 0.5083, 0.0859], ["In", 0.2454, 0.7512, 0.0847], ["Al", 0.5053, 0.0, 0.0858], ["In", 0.7478, 0.2458, 0.0852], ["Al", 0.4978, 0.5016, 0.0877], ["In", 0.7413, 0.758, 0.0834], ["As", 0.1163, 0.394, 0.0429], ["As", 0.3849, 0.123, 0.0453], ["As", 0.0976, 0.8768, 0.0415], ["As", 0.3935, 0.6292, 0.0436], ["As", 0.5922, 0.3645, 0.0443], ["As", 0.8914, 0.1276, 0.042], ["As", 0.6128, 0.8879, 0.0354], ["As", 0.8758, 0.6288, 0.0398], ["Al", 0.9834, 0.2846, 0.0018], ["In", 0.2587, 0.9866, 0.0051], ["Al", 0.971, 0.7675, 0.994], ["In", 0.27, 0.5007, 0.9988], ["Al", 0.4567, 0.2647, 0.9975], ["In", 0.7831, 0.9891, 0.9932], ["Al", 0.4697, 0.7714, 0.9955], ["In", 0.7436, 0.4744, 0.0072], ["O", 0.0219, 0.1603, 0.5222], ["Mg", 0.063, 0.3536, 0.8742], ["O", 0.2519, 0.2796, 0.4845], ["O", 0.2007, 0.0673, 0.7596], ["Mg", 0.8467, 0.6054, 0.7695], ["O", 0.3071, 0.0467, 0.5301], ["Mg", 0.7843, 0.9453, 0.5878], ["Mg", 0.2305, 0.5742, 0.4827], ["O", 0.6489, 0.1773, 0.6632], ["Mg", 0.8634, 0.702, 0.6322], ["O", 0.559, 0.5916, 0.8227], ["O", 0.3269, 0.2341, 0.7995], ["Mg", 0.1323, 0.6016, 0.8366], ["O", 0.8513, 0.5828, 0.9169], ["Mg", 0.2139, 0.2558, 0.9499], ["O", 0.6029, 0.8223, 0.7912], ["Mg", 0.2513, 0.9619, 0.7152], ["Mg", 0.9548, 0.8098, 0.8273], ["Mg", 0.2636, 0.233, 0.853], ["O", 0.3284, 0.106, 0.8815], ["O", 0.6066, 0.6223, 0.5499], ["Mg", 0.1632, 0.9197, 0.7933], ["Mg", 0.1963, 0.0308, 0.9047], ["O", 0.3401, 0.4791, 0.6587], ["Mg", 0.3383, 0.7621, 0.7283], ["O", 0.309, 0.9361, 0.821], ["Mg", 0.6123, 0.5965, 0.9253], ["Mg", 0.8658, 0.5588, 0.8573], ["O", 0.5453, 0.8548, 0.5322], ["O", 0.6475, 0.2556, 0.8825], ["O", 0.121, 0.7655, 0.8221], ["Mg", 0.8339, 0.4132, 0.5729], ["O", 0.7035, 0.8231, 0.6926], ["Mg", 0.4376, 0.8331, 0.8004], ["O", 0.8901, 0.3419, 0.6626], ["Mg", 0.6255, 0.2107, 0.7206], ["Mg", 0.1317, 0.7689, 0.6691], ["Mg", 0.8244, 0.1424, 0.7629], ["Mg", 0.1941, 0.5598, 0.6443], ["O", 0.6796, 0.0642, 0.7392], ["O", 0.2607, 0.5828, 0.9449], ["Mg", 0.1803, 0.1467, 0.5076], ["O", 0.1802, 0.8346, 0.7422], ["O", 0.892, 0.9914, 0.7111], ["O", 0.3407, 0.3422, 0.9787], ["O", 0.7944, 0.4982, 0.5239], ["Mg", 0.3462, 0.3963, 0.7104], ["O", 0.2629, 0.0906, 0.9552], ["Mg", 0.9831, 0.1001, 0.8376], ["O", 0.781, 0.7461, 0.4939], ["Mg", 0.3116, 0.5561, 0.794], ["O", 0.1951, 0.8626, 0.9067], ["O", 0.6877, 0.3616, 0.6043], ["O", 0.1269, 0.6055, 0.6953], ["Mg", 0.0298, 0.0305, 0.7418], ["O", 0.0006, 0.9696, 0.8003], ["Mg", 0.2461, 0.949, 0.5728], ["Mg", 0.7822, 0.4695, 0.6537], ["Mg", 0.4663, 0.5929, 0.6649], ["O", 0.4313, 0.8032, 0.8656], ["O", 0.2639, 0.7397, 0.4838], ["O", 0.995, 0.1994, 0.7414], ["Mg", 0.8395, 0.4211, 0.9317], ["Mg", 0.647, 0.1229, 0.9203], ["Mg", 0.5203, 0.6095, 0.7656], ["O", 0.122, 0.6958, 0.6133], ["Mg", 0.2435, 0.9181, 0.4916], ["Mg", 0.6192, 0.193, 0.5053], ["Mg", 0.4142, 0.0975, 0.9307], ["Mg", 0.7077, 0.4089, 0.7767], ["O", 0.6895, 0.5634, 0.7536], ["O", 0.0825, 0.9936, 0.6044], ["Mg", 0.1685, 0.4051, 0.5513], ["Mg", 0.6717, 0.6391, 0.7031], ["Mg", 0.9472, 0.5446, 0.505], ["O", 0.5345, 0.9385, 0.6531], ["O", 0.6645, 0.7272, 0.8887], ["O", 0.9446, 0.9424, 0.467], ["O", 0.8696, 0.8447, 0.9659], ["Mg", 0.9247, 0.8313, 0.5097], ["Mg", 0.8664, 0.8265, 0.7099], ["O", 0.0717, 0.5564, 0.4648], ["Mg", 0.1644, 0.2288, 0.7781], ["Mg", 0.6351, 0.4949, 0.5119], ["O", 0.4512, 0.2603, 0.6204], ["O", 0.4828, 0.2932, 0.7135], ["Mg", 0.4489, 0.6363, 0.8602], ["O", 0.3429, 0.8103, 0.5807], ["O", 0.055, 0.2254, 0.9629], ["O", 0.9672, 0.8122, 0.6597], ["O", 0.5383, 0.133, 0.556], ["Mg", 0.4827, 0.0009, 0.5217], ["O", 0.1968, 0.3332, 0.729], ["Mg", 0.3867, 0.8748, 0.6324], ["O", 0.5521, 0.3484, 0.52], ["Mg", 0.6361, 0.8112, 0.6392], ["O", 0.4972, 0.4888, 0.8945], ["Mg", 0.7893, 0.6566, 0.5534], ["O", 0.7876, 0.2026, 0.4934], ["Mg", 0.5071, 0.1008, 0.6377], ["O", 0.1516, 0.5582, 0.783], ["Mg", 0.2597, 0.8077, 0.8567], ["O", 0.0978, 0.2317, 0.8332], ["O", 0.913, 0.3051, 0.897], ["O", 0.5501, 0.0744, 0.4737], ["Mg", 0.9636, 0.6059, 0.7035], ["Mg", 0.633, 0.5613, 0.605], ["O", 0.8309, 0.0464, 0.6306], ["Mg", 0.94, 0.158, 0.9266], ["O", 0.0649, 0.7282, 0.9572], ["Mg", 0.5975, 0.4445, 0.8446], ["Mg", 0.5679, 0.3532, 0.9225], ["O", 0.2906, 0.8314, 0.6757], ["O", 0.8392, 0.6832, 0.82], ["Mg", 0.5618, 0.2914, 0.5758], ["O", 0.8098, 0.1575, 0.8217], ["Mg", 0.1132, 0.4724, 0.7382], ["O", 0.9458, 0.7766, 0.8846], ["O", 0.7913, 0.0885, 0.9432], ["Mg", 0.3729, 0.1589, 0.5721], ["O", 0.1213, 0.0397, 0.6865], ["Mg", 0.4327, 0.9915, 0.8595], ["Mg", 0.9355, 0.3006, 0.5123], ["O", 0.5218, 0.2139, 0.9537], ["O", 0.377, 0.9206, 0.4535], ["O", 0.3375, 0.0402, 0.615], ["Mg", 0.5433, 0.8627, 0.709], ["Mg", 0.358, 0.0682, 0.7858], ["O", 0.9579, 0.6969, 0.5476], ["Mg", 0.8922, 0.0668, 0.5004], ["Mg", 0.4928, 0.7444, 0.57], ["O", 0.8127, 0.5588, 0.6034], ["Mg", 0.1888, 0.0822, 0.6365], ["O", 0.1577, 0.0608, 0.4564], ["O", 0.821, 0.616, 0.6787], ["O", 0.0314, 0.5218, 0.8702], ["O", 0.1441, 0.8644, 0.5372], ["Mg", 0.2324, 0.7498, 0.9487], ["O", 0.2224, 0.3387, 0.8976], ["O", 0.5347, 0.9991, 0.9089], ["O", 0.6114, 0.5015, 0.6624], ["Mg", 0.2903, 0.3449, 0.621], ["O", 0.7558, 0.7905, 0.6002], ["O", 0.9444, 0.7217, 0.745], ["Mg", 0.5439, 0.8299, 0.9085], ["Mg", 0.8019, 0.2909, 0.8559], ["Mg", 0.2415, 0.7267, 0.5439], ["O", 0.8761, 0.3725, 0.985], ["O", 0.6762, 0.4562, 0.9487], ["O", 0.1615, 0.2426, 0.6442], ["Mg", 0.9754, 0.9823, 0.6578], ["O", 0.5002, 0.6939, 0.7101], ["Mg", 0.6157, 0.7362, 0.5043], ["O", 0.5823, 0.3265, 0.8035], ["O", 0.3021, 0.3104, 0.5614], ["Mg", 0.81, 0.7486, 0.9152], ["Mg", 0.6209, 0.1837, 0.8292], ["Mg", 0.6006, 0.9772, 0.7771], ["Mg", 0.0645, 0.5801, 0.575], ["O", 0.6016, 0.6061, 0.464], ["Mg", 0.4458, 0.3221, 0.7734], ["Mg", 0.7907, 0.2233, 0.6299], ["O", 0.2058, 0.5651, 0.5396], ["O", 0.0027, 0.4315, 0.543], ["O", 0.3434, 0.8401, 0.9815], ["Mg", 0.1027, 0.7083, 0.7639], ["O", 0.292, 0.5828, 0.8538], ["O", 0.5282, 0.6928, 0.6235], ["O", 0.9085, 0.2553, 0.5878], ["Mg", 0.0107, 0.6327, 0.9135], ["Mg", 0.9739, 0.0993, 0.5747], ["Mg", 0.6738, 0.7159, 0.8277], ["O", 0.4049, 0.4753, 0.7576], ["O", 0.3828, 0.4916, 0.4717], ["O", 0.5163, 0.0626, 0.8152], ["O", 0.028, 0.0446, 0.895], ["Mg", 0.0266, 0.8823, 0.915], ["Mg", 0.1237, 0.209, 0.7001], ["Mg", 0.7414, 0.0259, 0.6849], ["O", 0.7581, 0.2881, 0.7423], ["O", 0.9183, 0.3821, 0.4585], ["Mg", 0.3825, 0.3589, 0.5082], ["Mg", 0.9023, 0.3312, 0.7206], ["Mg", 0.5548, 0.3363, 0.6591], ["O", 0.373, 0.6995, 0.7796], ["O", 0.7686, 0.4406, 0.8338], ["O", 0.9457, 0.4799, 0.7405], ["Mg", 0.0448, 0.8288, 0.5823], ["O", 0.8908, 0.9657, 0.5472], ["Mg", 0.309, 0.4835, 0.9018], ["O", 0.1331, 0.4471, 0.6088], ["O", 0.4257, 0.9338, 0.7445], ["O", 0.5368, 0.7212, 0.954], ["Mg", 0.0237, 0.3276, 0.625]]}, "structure_after_r2scan": {"lattice_angstrom": [[11.771, 0.0, 0.0], [0.0, 11.771, 0.0], [0.0, 0.0, 34.075]], "sites_fractional": [["Al", 0.0277, 0.996, 0.4347], ["In", 0.2393, 0.2123, 0.4282], ["Al", 0.0044, 0.4724, 0.4258], ["In", 0.2918, 0.7805, 0.4268], ["Al", 0.4833, 0.0016, 0.4373], ["In", 0.7834, 0.272, 0.4364], ["Al", 0.4833, 0.5384, 0.4415], ["In", 0.7536, 0.7173, 0.4375], ["As", 0.1248, 0.3575, 0.3848], ["As", 0.3952, 0.1212, 0.386], ["As", 0.1177, 0.8652, 0.3878], ["As", 0.395, 0.6309, 0.3854], ["As", 0.6072, 0.376, 0.3992], ["As", 0.8969, 0.1246, 0.3924], ["As", 0.6204, 0.8695, 0.3972], ["As", 0.8892, 0.6165, 0.388], ["Al", 0.9971, 0.2456, 0.3443], ["In", 0.2489, 0.9986, 0.3455], ["Al", 0.9987, 0.7481, 0.3452], ["In", 0.2518, 0.5007, 0.3457], ["Al", 0.506, 0.2558, 0.3474], ["In", 0.7513, 0.9993, 0.35], ["Al", 0.5113, 0.7587, 0.3459], ["In", 0.7408, 0.493, 0.3484], ["As", 0.1142, 0.125, 0.3023], ["As", 0.3858, 0.375, 0.3023], ["As", 0.1142, 0.625, 0.3023], ["As", 0.3858, 0.875, 0.3023], ["As", 0.6142, 0.125, 0.3023], ["As", 0.8858, 0.375, 0.3023], ["As", 0.6142, 0.625, 0.3023], ["As", 0.8858, 0.875, 0.3023], ["Al", 0.0, 0.0, 0.2591], ["In", 0.25, 0.25, 0.2591], ["Al", 0.0, 0.5, 0.2591], ["In", 0.25, 0.75, 0.2591], ["Al", 0.5, 0.0, 0.2591], ["In", 0.75, 0.25, 0.2591], ["Al", 0.5, 0.5, 0.2591], ["In", 0.75, 0.75, 0.2591], ["As", 0.1142, 0.375, 0.2159], ["As", 0.3858, 0.125, 0.2159], ["As", 0.1142, 0.875, 0.2159], ["As", 0.3858, 0.625, 0.2159], ["As", 0.6142, 0.375, 0.2159], ["As", 0.8858, 0.125, 0.2159], ["As", 0.6142, 0.875, 0.2159], ["As", 0.8858, 0.625, 0.2159], ["Al", 0.0, 0.25, 0.1727], ["In", 0.25, 0.0, 0.1727], ["Al", 0.0, 0.75, 0.1727], ["In", 0.25, 0.5, 0.1727], ["Al", 0.5, 0.25, 0.1727], ["In", 0.75, 0.0, 0.1727], ["Al", 0.5, 0.75, 0.1727], ["In", 0.75, 0.5, 0.1727], ["As", 0.1142, 0.125, 0.1295], ["As", 0.3858, 0.375, 0.1295], ["As", 0.1142, 0.625, 0.1295], ["As", 0.3858, 0.875, 0.1295], ["As", 0.6142, 0.125, 0.1295], ["As", 0.8858, 0.375, 0.1295], ["As", 0.6142, 0.625, 0.1295], ["As", 0.8858, 0.875, 0.1295], ["Al", 0.9968, 0.004, 0.0865], ["In", 0.2439, 0.2554, 0.0858], ["Al", 0.9954, 0.5072, 0.0855], ["In", 0.2458, 0.7504, 0.085], ["Al", 0.5055, 0.9998, 0.0857], ["In", 0.7488, 0.2449, 0.0852], ["Al", 0.4982, 0.5011, 0.0874], ["In", 0.7422, 0.7565, 0.0835], ["As", 0.1145, 0.3911, 0.042], ["As", 0.3848, 0.1236, 0.0459], ["As", 0.0966, 0.8732, 0.0416], ["As", 0.3922, 0.6281, 0.0436], ["As", 0.5927, 0.3632, 0.0443], ["As", 0.8914, 0.1275, 0.0411], ["As", 0.6129, 0.8861, 0.0356], ["As", 0.8749, 0.6258, 0.0393], ["Al", 0.9815, 0.2838, 0.0001], ["In", 0.2585, 0.9843, 0.0066], ["Al", 0.9705, 0.7643, 0.9943], ["In", 0.2686, 0.4988, 0.9985], ["Al", 0.4561, 0.2649, 0.9982], ["In", 0.7828, 0.9857, 0.9929], ["Al", 0.4688, 0.7699, 0.9961], ["In", 0.7426, 0.4725, 0.0053], ["O", 0.0107, 0.1379, 0.5237], ["Mg", 0.0584, 0.3478, 0.8738], ["O", 0.2483, 0.2754, 0.4833], ["O", 0.1963, 0.0642, 0.7614], ["Mg", 0.8383, 0.5997, 0.7694], ["O", 0.2906, 0.0492, 0.5294], ["Mg", 0.7506, 0.934, 0.5899], ["Mg", 0.2171, 0.5799, 0.4838], ["O", 0.6386, 0.1753, 0.664], ["Mg", 0.8541, 0.7042, 0.6267], ["O", 0.5608, 0.6005, 0.8214], ["O", 0.3268, 0.2298, 0.8006], ["Mg", 0.1244, 0.6015, 0.8355], ["O", 0.8501, 0.5755, 0.9161], ["Mg", 0.2138, 0.2551, 0.9493], ["O", 0.6148, 0.844, 0.792], ["Mg", 0.2468, 0.9638, 0.7155], ["Mg", 0.9538, 0.8051, 0.8273], ["Mg", 0.2634, 0.2304, 0.8537], ["O", 0.3271, 0.1071, 0.8841], ["O", 0.5984, 0.6317, 0.5496], ["Mg", 0.1599, 0.9127, 0.792], ["Mg", 0.1998, 0.0234, 0.9069], ["O", 0.3278, 0.4811, 0.6599], ["Mg", 0.3663, 0.7747, 0.725], ["O", 0.3013, 0.9343, 0.8226], ["Mg", 0.6076, 0.5965, 0.9249], ["Mg", 0.863, 0.5497, 0.8563], ["O", 0.5469, 0.8656, 0.5319], ["O", 0.6373, 0.2541, 0.8834], ["O", 0.1172, 0.7628, 0.82], ["Mg", 0.8116, 0.4108, 0.5723], ["O", 0.6973, 0.8407, 0.6956], ["Mg", 0.4424, 0.8475, 0.8003], ["O", 0.8809, 0.341, 0.6612], ["Mg", 0.61, 0.198, 0.7208], ["Mg", 0.1286, 0.7751, 0.6758], ["Mg", 0.8193, 0.1298, 0.7569], ["Mg", 0.1835, 0.5628, 0.6474], ["O", 0.6606, 0.0475, 0.7404], ["O", 0.2568, 0.58, 0.9446], ["Mg", 0.1665, 0.148, 0.5066], ["O", 0.1453, 0.8458, 0.7374], ["O", 0.8823, 0.9975, 0.7127], ["O", 0.34, 0.3411, 0.979], ["O", 0.7816, 0.4917, 0.5219], ["Mg", 0.3375, 0.3977, 0.7105], ["O", 0.2607, 0.0882, 0.957], ["Mg", 0.0124, 0.0846, 0.8409], ["O", 0.7864, 0.7413, 0.4976], ["Mg", 0.3043, 0.5721, 0.7913], ["O", 0.1984, 0.856, 0.9066], ["O", 0.6833, 0.3454, 0.6054], ["O", 0.1145, 0.6069, 0.6987], ["Mg", 0.0301, 0.0251, 0.7415], ["O", 0.9965, 0.9654, 0.8025], ["Mg", 0.2256, 0.9572, 0.5726], ["Mg", 0.7684, 0.4659, 0.6489], ["Mg", 0.4552, 0.5933, 0.6639], ["O", 0.4347, 0.8061, 0.8655], ["O", 0.2462, 0.7467, 0.4844], ["O", 0.9874, 0.1981, 0.7416], ["Mg", 0.8321, 0.4116, 0.9288], ["Mg", 0.6435, 0.1221, 0.9213], ["Mg", 0.5167, 0.6024, 0.7641], ["O", 0.1319, 0.6993, 0.6181], ["Mg", 0.2301, 0.9222, 0.4916], ["Mg", 0.608, 0.1958, 0.5074], ["Mg", 0.4133, 0.0958, 0.9334], ["Mg", 0.7011, 0.3975, 0.7753], ["O", 0.684, 0.5519, 0.7527], ["O", 0.0711, 0.9973, 0.6066], ["Mg", 0.1552, 0.4154, 0.5534], ["Mg", 0.6657, 0.6237, 0.7018], ["Mg", 0.9315, 0.4981, 0.4973], ["O", 0.5322, 0.9532, 0.6423], ["O", 0.6652, 0.7282, 0.8891], ["O", 0.9405, 0.9359, 0.4694], ["O", 0.869, 0.8412, 0.9661], ["Mg", 0.9396, 0.8378, 0.5195], ["Mg", 0.8608, 0.8287, 0.708], ["O", 0.0648, 0.5475, 0.4638], ["Mg", 0.1639, 0.2248, 0.778], ["Mg", 0.6199, 0.5003, 0.513], ["O", 0.4396, 0.2699, 0.621], ["O", 0.4749, 0.2946, 0.7147], ["Mg", 0.4476, 0.641, 0.8583], ["O", 0.3335, 0.8266, 0.5767], ["O", 0.0529, 0.2271, 0.9606], ["O", 0.9615, 0.8188, 0.6563], ["O", 0.5224, 0.1388, 0.5585], ["Mg", 0.4694, 0.0052, 0.5238], ["O", 0.1907, 0.3316, 0.7303], ["Mg", 0.3784, 0.8832, 0.6311], ["O", 0.5403, 0.3524, 0.5206], ["Mg", 0.6071, 0.8129, 0.6487], ["O", 0.4927, 0.4923, 0.893], ["Mg", 0.7891, 0.6471, 0.5494], ["O", 0.7792, 0.2019, 0.4954], ["Mg", 0.5029, 0.109, 0.6306], ["O", 0.1447, 0.5591, 0.7823], ["Mg", 0.2591, 0.7984, 0.8554], ["O", 0.0995, 0.2256, 0.8341], ["O", 0.9046, 0.2915, 0.8932], ["O", 0.5376, 0.0788, 0.4757], ["Mg", 0.9488, 0.599, 0.7019], ["Mg", 0.6316, 0.6096, 0.6064], ["O", 0.8212, 0.0434, 0.6299], ["Mg", 0.9382, 0.1522, 0.9261], ["O", 0.064, 0.7262, 0.9571], ["Mg", 0.5966, 0.4536, 0.8432], ["Mg", 0.5598, 0.3541, 0.9223], ["O", 0.2892, 0.8372, 0.6768], ["O", 0.8364, 0.6776, 0.8203], ["Mg", 0.5478, 0.3008, 0.5768], ["O", 0.7541, 0.1365, 0.8167], ["Mg", 0.1021, 0.4689, 0.7392], ["O", 0.9479, 0.7706, 0.8847], ["O", 0.7898, 0.0845, 0.9427], ["Mg", 0.3551, 0.1655, 0.5712], ["O", 0.1145, 0.0464, 0.6871], ["Mg", 0.4239, 0.987, 0.8621], ["Mg", 0.9234, 0.2727, 0.526], ["O", 0.52, 0.2136, 0.9546], ["O", 0.369, 0.9211, 0.4538], ["O", 0.3208, 0.0493, 0.6132], ["Mg", 0.5824, 0.8904, 0.7345], ["Mg", 0.356, 0.0628, 0.7858], ["O", 0.9381, 0.7169, 0.5674], ["Mg", 0.8725, 0.0563, 0.5008], ["Mg", 0.4859, 0.7617, 0.5702], ["O", 0.7964, 0.5552, 0.6003], ["Mg", 0.1781, 0.0892, 0.637], ["O", 0.1494, 0.0602, 0.4555], ["O", 0.8114, 0.6161, 0.6744], ["O", 0.0296, 0.5152, 0.8697], ["O", 0.1168, 0.863, 0.5399], ["Mg", 0.2337, 0.7466, 0.9493], ["O", 0.2209, 0.3401, 0.8969], ["O", 0.5318, 0.9973, 0.9113], ["O", 0.602, 0.5062, 0.6592], ["Mg", 0.2814, 0.3493, 0.622], ["O", 0.718, 0.7798, 0.6068], ["O", 0.9289, 0.7167, 0.7429], ["Mg", 0.5442, 0.8298, 0.9094], ["Mg", 0.7876, 0.2723, 0.8526], ["Mg", 0.2272, 0.7341, 0.5455], ["O", 0.8728, 0.3694, 0.9827], ["O", 0.671, 0.4548, 0.9476], ["O", 0.1501, 0.2494, 0.6441], ["Mg", 0.9655, 0.9897, 0.6592], ["O", 0.5075, 0.6875, 0.7099], ["Mg", 0.616, 0.744, 0.5055], ["O", 0.5682, 0.3354, 0.8042], ["O", 0.2885, 0.3193, 0.5613], ["Mg", 0.8114, 0.7433, 0.9151], ["Mg", 0.5843, 0.1946, 0.8319], ["Mg", 0.6545, 0.005, 0.7976], ["Mg", 0.0552, 0.593, 0.5789], ["O", 0.5963, 0.6116, 0.4645], ["Mg", 0.4348, 0.3263, 0.7729], ["Mg", 0.7788, 0.2183, 0.6295], ["O", 0.1858, 0.5744, 0.5404], ["O", 0.9908, 0.4184, 0.5422], ["O", 0.3423, 0.8387, 0.9825], ["Mg", 0.0912, 0.7055, 0.7589], ["O", 0.2866, 0.5975, 0.8532], ["O", 0.4988, 0.7044, 0.6244], ["O", 0.8966, 0.2487, 0.5854], ["Mg", 0.0102, 0.6255, 0.9136], ["Mg", 0.9505, 0.0823, 0.5771], ["Mg", 0.674, 0.7222, 0.8278], ["O", 0.3943, 0.4794, 0.7577], ["O", 0.374, 0.4999, 0.4732], ["O", 0.5078, 0.0552, 0.8183], ["O", 0.0328, 0.0372, 0.897], ["Mg", 0.0302, 0.8729, 0.916], ["Mg", 0.112, 0.214, 0.6999], ["Mg", 0.7238, 0.018, 0.682], ["O", 0.7472, 0.2763, 0.7404], ["O", 0.9066, 0.3897, 0.4525], ["Mg", 0.371, 0.3626, 0.508], ["Mg", 0.89, 0.3274, 0.7192], ["Mg", 0.5496, 0.3362, 0.6594], ["O", 0.3789, 0.7103, 0.7785], ["O", 0.766, 0.4298, 0.833], ["O", 0.9342, 0.4746, 0.7404], ["Mg", 0.0407, 0.8282, 0.5964], ["O", 0.8569, 0.9658, 0.5487], ["Mg", 0.3039, 0.488, 0.8996], ["O", 0.1159, 0.4556, 0.6099], ["O", 0.4122, 0.9314, 0.7452], ["O", 0.5344, 0.7199, 0.9544], ["Mg", 0.0115, 0.3284, 0.6231]]}, "definitions": "The barrier for holes is the channel's valence edge less the insulator's, and that for electrons is the insulator's conduction edge less the channel's. By our own rule, the glass's valence edge passes over one filled level for every 20 anions, which in oxides usually puts it 0.2 to 0.7 eV under the highest, and with nitrogen can put it further. Its conduction edge passes over up to as many empty levels that are spread over fewer than ten atoms.", "run_times": ["r²SCAN and HSE06 on the channel's crystal in our DFT code (8 atoms): 322 s on 16 vCPUs (Intel Xeon).", "melt, quench and vibrations of the glass with PET-MAD, 6 runs (132 atoms): 2,167 to 2,276 s each on 4 vCPUs (AMD EPYC).", "r²SCAN relaxation of the glass in our DFT code, 6 runs (132 atoms): 111 to 925 s each on 16 vCPUs (AMD EPYC, Intel Xeon).", "levels of the glass in our DFT code, once with HSE06 and twice with dielectric-dependent PBE0, 6 runs (132 atoms): 323 to 548 s each on 16 vCPUs (AMD EPYC).", "melt and quench of the insulator on the channel with PET-MAD, 10 runs (282 atoms): 915 to 1,533 s each on 16 vCPUs (AMD EPYC, Intel Xeon).", "r²SCAN relaxation of the stack in our DFT code, 10 runs (282 atoms): 214 to 809 s each on 16 vCPUs (AMD EPYC, Intel Xeon)."]}